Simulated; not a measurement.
{"formula": "Cs2ThBr4Cl2", "space_group": "C2/m", "property": "band gap", "method": {"name": "HSE06, without phonons or spin–orbit coupling, but for the values that name the coupling", "program": "dft"}, "notes": ["The change that spin–orbit coupling makes to the gap is from HSE06 made self-consistent with it."], "structure": {"cell": {"a": 13.338, "b": 7.813, "c": 7.875, "beta": 126.5}, "sites": [["Cs", "4i", 0.2493, 0, 0.7598], ["Th", "2a", 0, 0, 0], ["Br", "8j", 0.0119, 0.2564, 0.2673], ["Cl", "4i", 0.2477, 0, 0.2244]], "relaxed_in": "r²SCAN+rVV10", "starting_structure": "a calculated one, made by putting other elements into a structure from the Materials Project or the Crystallography Open Database and relaxing it with the learned potential PET-OMat"}, "values": {"band_gap_eV": 5.27, "gap_type": "direct", "valence_top_at": "Γ", "conduction_bottom_at": "Γ", "least_direct_gap_eV": 5.27, "band_gap_with_spin_orbit_eV": 5.19, "least_direct_gap_with_spin_orbit_eV": 5.19}, "ground_state": {"method": "r²SCAN+rVV10", "program": "dft", "energy_above_hull_meV_per_atom": 14, "band_gap_eV": 4.55, "band_gap_with_spin_orbit_eV": 4.46, "magnetic_order": "none"}, "notes_on_the_results": {"on_the_method": {"known_error": "In our tests on ten ionic halides to which it gave 4 to 6 eV, HSE06 was 1.1 to 2.6 eV narrower than the measured band gap."}}, "run_times": {"this_property": ["HSE06 single point with band energies (9 atoms, 16 k-points, bands at 3 k-points): 17 s on 16 vCPUs (Intel Xeon).", "HSE06 single point (9 atoms, 16 k-points): 14 s on 16 vCPUs (Intel Xeon).", "HSE06+SOC single point (9 atoms, 16 k-points): 50 s on 16 vCPUs (Intel Xeon).", "Together these used 22 vCPU-minutes."]}}